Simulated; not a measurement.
{"formula": "InIrCl6", "space_group": "C2", "property": "effective masses", "method": {"name": "r²SCAN+rVV10 without spin–orbit coupling or phonons, as the bare bands' conductivity masses, averaged over each edge's carriers at 300 K", "program": "The DFT code and BoltzTraP2 26.3.1", "known_error": "We have no test on the edges of a gap that may lie between d levels, whose masses depend strongly on the functional."}, "notes": ["The layers lie in the ab plane.", "A carrier's mass is the harmonic mean over directions.", "The distance to the next band is the least at one k-point, among the states within 0.1 eV of the edge.", "Spin–orbit coupling on its heavy atoms can change the masses markedly.", "Coordinates of k are in the reciprocal axes of the conventional cell.", "The remaining notes are on the crystal's structure and ground state.", "In our tests on compounds of Rh, Ir, Pd, Pt or Au with oxygen or a halogen, the gap in r²SCAN+rVV10 was typically 30 to 50% narrower than HSE06's, which may itself be too wide."], "structure": {"cell": {"a": 6.257, "b": 10.801, "c": 6.09, "beta": 109.47}, "sites": [["In", "2a", 0, 0, 0], ["Ir", "2a", 0, 0.3334, 0], ["Cl", "4c", 0.2243, 0.1783, 0.2385], ["Cl", "4c", 0.2317, 0.3358, 0.7663], ["Cl", "4c", 0.2338, 0.4858, 0.2367]], "relaxed_in": "r²SCAN+rVV10", "starting_structure": "a calculated one from the Open Quantum Materials Database"}, "values": {"electron_mass_mₑ": 2.6, "electron_masses_by_direction_mₑ": {"at 6° from [101]": 1.1, "along b": 4.6, "at 4° from [10−1]": 15}, "electron_mass_within_layers_mₑ": 4.1, "electron_density_of_states_mass_mₑ": 5.2, "effective_density_of_conduction_states_at_300_K_per_cm3": 3e+20, "conduction_bottom_at": "zone-boundary point k = (0, 1, 0.5)", "distance_to_the_next_conduction_band_eV": 0.13, "hole_mass_mₑ": 2.4, "hole_masses_by_direction_mₑ": {"along a": 1.5, "normal to the ab plane": 2.3, "along b": 7.4}, "hole_mass_within_layers_mₑ": 2.4, "hole_density_of_states_mass_mₑ": 6.0, "effective_density_of_valence_states_at_300_K_per_cm3": 3.7e+20, "valence_top_at": "near k = (0.5, 0.06, −0.55)", "distance_to_the_next_valence_band_eV": 0.1}, "ground_state": {"method": "r²SCAN+rVV10", "program": "dft", "energy_above_hull_meV_per_atom": 0, "magnetic_order": "none"}, "run_times": {"this_property": ["r²SCAN+rVV10 single point with band energies, 5 runs (8 atoms, 60 k-points): from 8 s (bands at 261 k-points) to 25 s (bands at 286 k-points) on 16 vCPUs, summing to 80 s.", "r²SCAN+rVV10 single point with band energies (8 atoms, 60 k-points, bands at 1 k-point): 15 s on 4 vCPUs (Intel Xeon).", "BoltzTraP2, band interpolation and Boltzmann transport (8 atoms, 6 bands, 595 irreducible k-points): 10 s on 4 vCPUs (AMD EPYC).", "Together these used 23 vCPU-minutes."]}}